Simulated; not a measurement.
{"formula": "Ru2HfSi", "space_group": "Fm-3m", "property": "point defect", "of": {"defect": "C on Si's site"}, "method": {"name": "r²SCAN supercell at one k-point, searched from several starting structures in PBEsol, corrected for its size, and set against HSE06's band edges", "program": "VASP 6.6.1, with our DFT code for the band edges and the permittivity, and pydefect 0.10.1 for the correction"}, "notes": ["An electron that might trap itself beside it wasn't sought. Only the nearest neighbours are listed, so longer bonds may be left out.", "The remaining notes are on the crystal's structure and ground state.", "In an intermetallic compound, boride, carbide or silicide of a transition metal, the gap in r²SCAN can be too wide as well as too narrow."], "caution": "Some of these results are doubtful; see the notes after them.", "values": {"host_band_gap_eV": 0.84, "stable_charges": [0, -2], "further_charges_may_be_stable": true, "transition_levels": [{"charges": "0/-2", "above_valence_band_eV": 0.38, "below_conduction_band_eV": 0.46}], "formation_energy_with_fermi_level_at_valence_band_top_eV": {"0": 4.27, "-2": 5.02}, "formation_energy_with_fermi_level_in_mid_gap_eV": 4.18, "growth_for_these_energies": {"favours_the_defect": "most", "chemical_potentials_from_elements_at_0_K_eV": {"C": -0.11, "Si": -1.32}, "in_equilibrium_with": ["elemental Ru", "solid HfC from the Materials Project"]}}, "structure": {"cell": {"a": 6.146}, "sites": [["Ru", "8c", 0.25, 0.25, 0.25], ["Hf", "4a", 0, 0, 0], ["Si", "4b", 0.5, 0.5, 0.5]], "relaxed_in": "r²SCAN", "starting_structure": "a calculated one from the Open Quantum Materials Database"}, "ground_state": {"method": "r²SCAN", "program": "our DFT code", "energy_above_hull_meV_per_atom": 0, "magnetic_order": "none"}, "notes_on_the_results": {"notes": ["Charges from +2 to −4 were calculated, in a supercell of 52 atoms whose images lie 9.7 Å apart. There, at one mean-value k-point, away from Γ, VASP relaxed 27 defect structures with PBEsol, and then, with r²SCAN, the best at each charge that the defect held. A relaxation stops, often at its first step in the second functional, once it is predicted to gain under 4 meV more in the first or 8 meV in the second, and that gain is counted. One that runs out of steps may have up to 50 meV left. The size correction (after Kumagai and Oba) uses a static permittivity of 54. Across a direct gap of only 0.43 eV that permittivity may be too large, and so the correction too small.", "Aligned by the mean electrostatic potential, HSE06's valence-band top lies 0.17 eV below r²SCAN's, and its conduction-band bottom 0.32 eV above r²SCAN's, whose gap is 0.35 eV with the supercell's settings. These values leave out spin–orbit coupling, which narrows the ground state's gap by 0.04 eV. Unless it is said below, a deep level stays put while those edges move, so its depth changes by that edge's shift.", "The level (0/−2) is where those two charges cross, but the charge −1 may be stable between them, since its hole might trap itself in so polar a crystal, and no distortion that would trap it was calculated. The charge of 0 may not be stable at all, since the state at a charge of −1 may lie lower.", "At a charge of 0, it has 4 Ru at 2.12 to 2.18 Å and 5 Hf at 2.32 to 3.22 Å, where Si had 8 Ru at 2.66 Å and 6 Hf at 3.07 Å (of which 4 Ru are now 3.36 to 3.41 Å away and 1 Hf is now 3.96 Å away), and lies 1.0 Å off the site. At a charge of −2, it has 2 Ru at 1.86 Å and 2 Hf at 2.29 Å, where Si had 8 Ru at 2.66 Å and 6 Hf at 3.07 Å (of which 6 Ru are now 3.05 to 4.00 Å away and 4 Hf are now 3.44 to 4.16 Å away), and lies 1.5 Å off the site.", "These further numbers aren't settled. A state at a charge of −1 isn't counted, since a carrier might trap itself more deeply. States at a charge of −3 and −4 aren't counted, since a carrier is too loosely held for this method to be trusted on its energy. If they are counted, then by r²SCAN's own states, at 0, −1, −2, −3 and −4, the metastable (−1/−2) lies 0.13 eV above the valence-band top, (−2/−3) lies 0.10 eV below the conduction-band bottom and (−3/−4) lies 0.02 eV below the conduction-band bottom. A carrier in a wide orbital is counted from its band edge there, and moves with it from r²SCAN to HSE06. The energy of so spread an electron depends on the cell. At its one k-point, the perfect crystal's lowest empty level lies 0.18 eV above the conduction-band bottom."], "on_the_method": {"known_error": "This sort of defect wasn't checked systematically, but donors' levels deeper than 0.1 eV were 0.4 eV from measured ones on average, and anion vacancies' 0.6 eV; formation energies were 0.5 eV off for Schottky and Frenkel pairs, nearly all in halides, and a like calculation of neutral oxygen vacancies was 0.8 eV off."}}, "run_times": {"this_property": ["Our DFT code, r²SCAN single point (4 atoms, 6×6×6 k-mesh): 5 s on 4 vCPUs (Intel Xeon).", "Our DFT code, HSE06 single point (4 atoms, 6×6×6 k-mesh): 8 s on 16 vCPUs (Intel Xeon).", "Our DFT code, r²SCAN single point with band energies (4 atoms, 7×7×7 k-mesh, bands at 4 k-points): 5 s on 4 vCPUs (Intel Xeon).", "Our DFT code, r²SCAN DFPT Γ-point phonons, permittivity and Born charges with their ground state (4 atoms, 9×9×9 k-mesh, 14×14×14 k-mesh for the density and further k-points of its own for the field's response): 35 s on 4 vCPUs (AMD EPYC).", "pydefect, finite-size charge corrections, 27 runs: 1 to 3 s each on 4 vCPUs, summing to 55 s.", "Its runs, timed or not, include those on the perfect crystal, and any on an element, but not those behind its hull of competing phases."]}}